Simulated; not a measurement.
{"formula": "Sc5Ni2Si", "space_group": "I4/mcm", "property": "orbital make-up of the electronic states", "method": {"name": "r²SCAN, with Löwdin's projections of the states", "program": "our DFT code", "known_error": "In our tests on 61 crystals, our DFT code and VASP agreed within 0.05 eV on a centre and 1 point on a share nine times in ten, but another choice of orbitals often changes a share by 10 to 60% of itself, and typically moves a centre by 0.1 eV, or by 0.3 for an early metal's d and 0.7 for a metal's p."}, "notes": ["Our DFT code projects the states on free atoms' orbitals, made orthogonal by Löwdin's method, and our own script averages over energy, so counts and shares are approximate.", "A shell's centre is the mean energy of the middle 80% of its filled states, over all its element's atoms, and its marks are the means around their 10% and 90% points. Its count includes its share of the bonds, so a formally empty shell has one too.", "Energies are from the Fermi level, and states are counted down to −12 eV, or −17 for Sc 3d and Si 3p. A shell may have gaps between its marks, so its centre is a mean and needn't be a level. Weight in a distant band can pull a mark far out, and the centre too.", "Densities of states are of both spins, and are converged to about 5%, except beside narrow peaks and in dips. Those at the Fermi level are averaged over about 0.1 eV, so beside a steep edge they take in its tail.", "The rest of the states lies in shells that aren't named, such as most elements' outer s, or in no orbital, as between the atoms. Most metals' empty p shells aren't projected on, so their neighbours' counts and shares take in part of that weight.", "The d shell of Sc is wide enough to take in part of the neighbours' states, so its weight in the filled states and at the Fermi level can be too high."], "structure": {"cell": {"a": 6.988, "c": 12.148}, "sites": [["Sc", "4c", 0, 0, 0], ["Sc", "16l", 0.1609, 0.6609, 0.144], ["Ni", "8h", 0.372, 0.872, 0], ["Si", "4a", 0, 0, 0.25]], "relaxed_in": "r²SCAN", "starting_structure": "a calculated one from the Alexandria database"}, "values": {"filled_shells": {"Sc 3d": {"electrons_per_atom": 1.9, "centre_eV": -1.62, "lower_mark_eV": -3.6, "upper_mark_eV": -0.2}, "Ni 3d": {"electrons_per_atom": 8.9, "centre_eV": -2.16, "lower_mark_eV": -2.9, "upper_mark_eV": -1.4}, "Si 3p": {"electrons_per_atom": 3.5, "centre_eV": -2.44, "lower_mark_eV": -3.9, "upper_mark_eV": -0.9}}, "states_at_the_fermi_level_per_eV_per_atom": 0.94, "mean_states_per_eV_per_atom_in_ranges_from_the_fermi_level": {"−1.5 to 0 eV": 0.69, "−0.3 to 0 eV": 1.03, "0 to 0.3 eV": 0.86, "0 to 1.5 eV": 1.18}, "shares_at_the_fermi_level_percent": {"Sc 3d": 70, "Ni 3d": 9, "Si 3p": 3, "the rest": 19}, "states_at_the_fermi_level_per_eV_per_atom_of_its_element": {"Sc 3d": 1.04, "Ni 3d": 0.33, "Si 3p": 0.23}}, "ground_state": {"method": "r²SCAN", "program": "our DFT code", "energy_above_hull_meV_per_atom": 36, "magnetic_order": "none"}, "notes_on_the_results": {"notes": ["Within 1.5 eV of the Fermi level the density of states, per eV and atom and averaged over about 0.1 eV, is highest (1.64) at the lower end of that range. Within 1.5 eV of the Fermi level it is lowest (0.25) at −1.25 eV."]}, "run_times": {"this_property": ["Our DFT code, r²SCAN single point with density of states (16 atoms, 6×6×6 k-mesh, 11×11×11 k-mesh for the density of states): 59 s on 16 vCPUs (Intel Xeon)."]}}